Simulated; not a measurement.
{"formula": "CaPd5Au7", "space_group": "Imm2", "property": "relaxed structure and formation energy", "method": {"name": "r²SCAN", "program": "dft", "known_error": "On alloys and other crystals with few anions or none in our tests, it missed measured formation enthalpies by 0.05 eV per atom and volumes by 1.5% on average. Its competing phases and elements may have used any of our builds. Put on one zero, their energies agreed within 0.13 meV per atom in nine of ten, but about one magnetic run in fifty ended in another state."}, "notes": ["A learned potential took the relaxation's first steps, and DFT finished it. No distortion of lower symmetry was looked for, except any that an order of spins or orbitals brings, so the crystal may be unstable against one.", "The values with spin–orbit coupling rest on a further run, with no atom moved. All the others leave it out.", "The hull is built from a list of measured and predicted phases of these elements, in the same method. Most of those were relaxed by a learned potential and then loosely by DFT, which in a few left the potential's cell as it was.", "In our tests the cohesive energies of 22 transition metals missed by 0.4 eV per atom on average, and a compound carries its elements' errors in proportion.", "The states at the Fermi level are averaged over about 0.1 eV.", "A label such as Pd1 counts that element's sites, in the structure's order.", "The formation energy is relative to fcc Ca, fcc Pd (ferromagnetic in r²SCAN, unlike the real metal; the moments lower that metal by about 10 meV per Pd atom) and fcc Au.", "Our list of phases has no other structure of this formula, so none was compared."], "structure": {"cell": {"a": 5.461, "b": 9.243, "c": 9.211}, "sites": [["Ca", "2a", 0, 0, 0], ["Pd", "2b", 0, 0.5, 0.267], ["Pd", "8e", 0.2503, 0.2495, 0.7489], ["Au", "2a", 0, 0, 0.3401], ["Au", "2a", 0, 0, 0.6676], ["Au", "2b", 0, 0.5, 0.7221], ["Au", "4d", 0, 0.2904, 0.4974], ["Au", "4d", 0, 0.3422, 0]], "relaxed_in": "r²SCAN", "before_relaxation": {"source": "a calculated one from the Alexandria database", "space_group": "Imm2", "cell": {"a": 5.536, "b": 9.303, "c": 9.294}, "sites": [["Ca", "2a", 0, 0, 0], ["Pd", "2b", 0, 0.5, 0.2739], ["Pd", "8e", 0.2499, 0.2488, 0.7535], ["Au", "2a", 0, 0, 0.3415], ["Au", "2a", 0, 0, 0.6657], ["Au", "2b", 0, 0.5, 0.7267], ["Au", "4d", 0, 0.2888, 0.502], ["Au", "4d", 0, 0.3423, 0.0046]]}}, "values": {"formation_energy_eV_per_atom": -0.253, "energy_above_hull_meV_per_atom": 44, "cohesive_energy_eV_per_atom": 3.83, "band_gap_eV": 0.0, "states_at_fermi_level_per_eV_per_atom": 0.42, "unenhanced_sommerfeld_coefficient_mJ_per_K2_per_mol_of_atoms": 0.98, "density_g_per_cm3": 13.94, "volume_Å3_per_atom": 17.88, "magnetic_order": "none", "formation_energy_with_spin_orbit_eV_per_atom": -0.251, "band_gap_with_spin_orbit_eV": 0.0, "states_at_fermi_level_with_spin_orbit_per_eV_per_atom": 0.43, "dimensions_of_bonding": 3, "is_polar": true, "nearest_neighbours_Å": {"Pd–Pd": 2.68, "Pd–Au": 2.69, "Ca–Au": 3.06}, "neighbours": {"Ca": "10 Au at 3.06 to 3.41 Å and 10 Pd (2 at 3.47, 4 at 3.53 and 4 at 3.54 Å)", "Pd1": "4 Pd at 2.68 Å, 6 Au (2 at 2.86, 2 at 2.87 and 2 at 2.88 Å) and 2 Ca at 3.47 Å [distorted icosahedron]", "Pd2": "3 Pd (1 at 2.68 and 2 at 2.73 Å), 7 Au at 2.69 to 2.82 Å and 2 Ca at 3.53 and 3.54 Å [icosahedron]", "Au1": "4 Pd at 2.82 Å, 9 Au (5 at 2.94 to 3.05 and 4 at 3.43 Å) and 1 Ca at 3.13 Å", "Au2": "6 Pd (4 at 2.78 and 2 at 2.88 Å), 7 Au (1 at 3.02, 2 at 3.11 and 4 at 3.46 Å) and 1 Ca at 3.06 Å", "Au3": "4 Pd at 2.70 Å, 6 Au (2 at 2.84, 2 at 2.94 and 2 at 2.95 Å) and 2 Ca at 3.41 Å [distorted icosahedron]", "Au4": "5 Pd (2 at 2.69, 2 at 2.72 and 1 at 2.87 Å), 5 Au at 2.84 to 3.11 Å and 2 Ca at 3.35 Å [distorted icosahedron]", "Au5": "5 Pd (2 at 2.80, 2 at 2.82 and 1 at 2.86 Å), 8 Au (4 at 2.92 to 2.99 and 4 at 3.43 to 3.46 Å) and 1 Ca at 3.16 Å"}, "lowest_mixture_of_other_formulas": [{"formula": "CaPd2Au4", "space_group": "I4/mmm", "share_of_atoms": 0.538, "formation_energy_eV_per_atom": -0.456, "structure_is_from": "OQMD"}, {"formula": "PdAu", "space_group": "I4_1/amd", "share_of_atoms": 0.462, "formation_energy_eV_per_atom": -0.111, "structure_is_from": "our own calculations"}], "energy_above_that_mixture_meV_per_atom": 44}, "notes_on_the_results": {"notes": ["No lower state came from starting with parallel spins."]}, "run_times": {"relaxation_and_ground_state": ["The learned potential PET-MAD, first guess at the structure, which DFT may not use (13 atoms): 12 s on 4 vCPUs (AMD EPYC).", "r²SCAN single point, 4 runs (13 atoms): from 36 s (160 k-points, light settings) to 92 s (160 k-points, spin-polarised, light settings) on 4 vCPUs (Intel Xeon), summing to 3.9 min.", "r²SCAN single point (13 atoms, 384 k-points): 30 s on 16 vCPUs (Intel Xeon).", "r²SCAN relaxation, 2 runs (13 atoms): 22 s (384 k-points, 4 steps) and 41 s (160 k-points, 5 steps) on 16 vCPUs.", "r²SCAN single point with band energies (13 atoms, 180 k-points, bands at 145 k-points): 20 s on 16 vCPUs (AMD EPYC).", "r²SCAN single point with density of states (13 atoms, 144 k-points, 1,152-point k-mesh for the density of states): 45 s on 16 vCPUs (Intel Xeon).", "r²SCAN+SOC single point with density of states (13 atoms, 144 k-points, 1,152-point k-mesh for the density of states): 4.7 min on 16 vCPUs (Intel Xeon).", "Together these used 2.2 vCPU-hours."]}}